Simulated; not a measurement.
{"formula": "Sr5Zn2In", "space_group": "I4/mcm", "property": "electric field gradients and quadrupole couplings", "method": {"name": "r²SCAN", "program": "dft", "known_error": "These runs use the DFT code's usual PAW data, as the ground state did."}, "notes": ["The gradients are for atoms at rest. Vzz is the tensor's principal value of largest size. A coupling is the size of eQVzz/h, for the isotope's tabulated quadrupole moment Q (Stone, IAEA, INDC(NDS)-0833, 2021). A site's number counts its element's sites in the structure's order.", "Spin–orbit coupling is left out, which can move the gradients at and beside In. In our tests it moved some heavy elements' by next to nothing, and Bi's in Bi₂Se₃ by over half.", "The gradients are those of the magnetic state, whose order, uneven filling of the orbitals or slight distortion can give a site a gradient or an asymmetry that the structure's symmetry forbids. Where it makes a site's atoms differ, the largest is given. An NQR line leaves out the hyperfine field of that order, which would split it."], "caution": "Some of these results are doubtful; see the notes after them.", "values": {"sites": {"Sr1": {"Vzz_1e21_V_per_m2": 2.07, "asymmetry": 0.0, "isotope": "87Sr", "quadrupole_coupling_size_MHz": 15.2, "highest_NQR_line_MHz": 2.54}, "Sr2": {"Vzz_1e21_V_per_m2": 3.66, "asymmetry": 0.35, "isotope": "87Sr", "quadrupole_coupling_size_MHz": 27.0, "highest_NQR_line_MHz": 4.45}, "Zn": {"Vzz_1e21_V_per_m2": 1.82, "asymmetry": 0.86, "isotope": "67Zn", "quadrupole_coupling_size_MHz": 5.37, "highest_NQR_line_MHz": 1.45}, "In": {"Vzz_1e21_V_per_m2": 2.93, "asymmetry": 0.0, "Vzz_axis": "along c", "isotope": "115In", "quadrupole_coupling_size_MHz": 54.7, "highest_NQR_line_MHz": 9.12}}}, "structure": {"cell": {"a": 8.35, "c": 16.99}, "sites": [["Sr", "4c", 0, 0, 0], ["Sr", "16l", 0.1797, 0.6797, 0.1454], ["Zn", "8h", 0.3967, 0.8967, 0], ["In", "4a", 0, 0, 0.25]], "relaxed_in": "r²SCAN", "starting_structure": "a calculated one from the Alexandria database"}, "ground_state": {"method": "r²SCAN", "program": "dft", "energy_above_hull_meV_per_atom": null, "magnetic_order": "ferromagnetic", "kind_of_order_is_decided_in_this_method": false}, "notes_on_the_results": {"notes": ["By Löwdin's projections in the DFT code, In's p orbital along the axis of Vzz holds 0.93 electrons, and the two across it 0.96 each on average. These counts move charge from anions to cations, so they compare only between sites with like neighbours, and to about 0.03 electron. In our tests an imbalance of under 0.2 electron followed the gradient poorly.", "At Sr1, Sr2 and Zn, a coarser mesh of k-points may change the gradient by up to a quarter, or by 0.04 × 10²¹ V/m² where it is small.", "Where the asymmetry is near 1, Vzz's sign and axis say little.", "The remaining notes are on the crystal's structure and ground state.", "The magnetic order is undecided, since no order with opposed spins was tried. DFT often gives a metal weak moments that the real one lacks, so this one's may not be real.", "We don't give the energy above the hull, which is in doubt."]}, "run_times": {"this_property": ["r²SCAN single point with electric field gradients (16 atoms, 392 k-points, spin-polarised): 60 s on 16 vCPUs (Intel Xeon).", "r²SCAN single point with electric field gradients on a coarser k-mesh as a check (16 atoms, 147 k-points, spin-polarised): 3.7 min on 4 vCPUs (Intel Xeon).", "r²SCAN single point, 2 runs (16 atoms, 147 k-points, spin-polarised): 52 to 65 s each on 16 vCPUs (AMD EPYC).", "Together these used 62 vCPU-minutes."]}}